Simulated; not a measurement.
{"formula": "Bi6ZnO8(SO4)2", "space_group": "C2", "property": "surface energy and band edges", "of": {"face": "(0 0 1)", "terminations": ["half a plane of O, with O at 0.53 Å beneath it as cut", "half a plane of O, with O at 0.53 Å beneath it as cut"]}, "method": {"name": "r²SCAN on a slab, with HSE06 for the band edges that are marked so", "program": "dft", "known_error": "In our tests on ten faces, ionisation energies were on average 0.4 eV off in HSE06 and 0.8 in r²SCAN, and up to 1.1 and 1.7 too low (MgO), and seven faces' affinities 0.3 and 0.4 eV off on average, and up to 0.9 and 1.2; the surface energy is untested."}, "notes": ["The cut leaves half of one plane on each side, and a face that ends in a whole plane can have very different values.", "The cut breaks 9.3 Bi–O (2.21 to 2.49 Å) bonds per nm², besides 9.3 Bi–O (2.92 to 2.95 Å) contacts, for the two new faces together.", "The slab's two sides end in the same planes, but their atoms may lie differently, so its energy and stress are their means, and any pair of numbers has one for each.", "The slab is bare and stoichiometric. A learned potential (PET-OMat) chose its cut and starting positions, from which r²SCAN relaxed it, with its middle held. A reconstruction may have been missed.", "The remaining notes are on the crystal's structure and ground state.", "With spin–orbit coupling a gap in r²SCAN is usually too narrow, so it needn't be nearer the real one than the gap without."], "values": {"mean_surface_energy_J_per_m2": 0.64, "ionisation_energy_eV": [7.18, 7.22], "electron_affinity_eV": [3.7, 3.74], "ionisation_energy_hse06_eV": [7.73, 7.77], "electron_affinity_hse06_eV": [3.5, 3.54], "mean_tensile_surface_stress_averaged_over_directions_N_per_m": -0.1, "outer_atoms_move_out_from_slab_middle_A": [{"O": -0.28}, {"O": -0.21}]}, "structure": {"cell": {"a": 15.268, "b": 5.613, "c": 11.163, "beta": 130.96}, "sites": [["Bi", "4c", 0.0208, 0, 0.6933], ["Bi", "4c", 0.1546, 0.5049, 0.6464], ["Bi", "4c", 0.16, 0.5799, 0.9946], ["Zn", "2a", 0, 0.0087, 0], ["S", "4c", 0.1507, 0.4595, 0.2906], ["O", "2b", 0, 0.2734, 0.5], ["O", "2b", 0, 0.7549, 0.5], ["O", "4c", 0.0696, 0.4878, 0.3207], ["O", "4c", 0.0909, 0.9307, 0.9482], ["O", "4c", 0.1167, 0.2433, 0.1903], ["O", "4c", 0.1381, 0.6706, 0.199], ["O", "4c", 0.163, 0.7319, 0.8139], ["O", "4c", 0.1727, 0.2353, 0.8168], ["O", "4c", 0.2288, 0.9341, 0.5624]], "relaxed_in": "r²SCAN", "starting_structure": "a guess, made by putting other elements into another crystal's structure, and relaxing or resizing it with learned potentials", "slab": {"atoms": 75, "thickness_A": 25.3, "surface_cell": {"a": 5.61, "b": 8.13, "gamma": 110.2}}}, "ground_state": {"method": "r²SCAN", "program": "dft", "energy_above_hull_meV_per_atom": 0, "magnetic_order": "none"}, "notes_on_the_results": {"notes": ["The values leave out spin–orbit coupling, which takes the crystal's gap from 3.48 to 3.11 eV, and can move both band edges.", "The remaining notes are on the crystal's structure and ground state.", "Without spin–orbit coupling, a wide gap in r²SCAN of an oxide of Bi is typically within about 10% of the measured edge of absorption."]}, "run_times": {"this_property": ["The learned potential PET-OMat, first guess at the structure, which DFT may not use (25 atoms): 15 s on 4 vCPUs (Intel Xeon).", "The learned potential PET-OMat, screening and relaxations of candidate slabs, 3 runs (at most 128 atoms): from 5.0 min (1 face) to 11 min (15 faces) on 16 vCPUs (AMD EPYC), summing to 21 min.", "r²SCAN relaxation in a fixed cell, 6 runs (6 k-points, cell with vacuum): from 56 s (50 atoms, 9 steps) to 2.1 min (75 atoms, 8 steps) on 16 vCPUs (Intel Xeon), summing to 8.6 min.", "r²SCAN single point, 11 runs (cell with vacuum): from 19 s (50 atoms, 6 k-points) to 1.7 min (75 atoms, 12 k-points) on 16 vCPUs (Intel Xeon), summing to 8.4 min.", "r²SCAN single point, 3 runs (25 atoms): from 67 s (36 k-points) to 84 s (48 k-points) on 4 vCPUs (Intel Xeon), summing to 3.6 min.", "r²SCAN single point with band energies, 3 runs (75 atoms, cell with vacuum): from 2.3 min (8 k-points, bands at 18 k-points) to 3.6 min (12 k-points, bands at 29 k-points) on 16 vCPUs (Intel Xeon), summing to 8.2 min.", "r²SCAN single point with band energies (25 atoms, 24 k-points, bands at 1 k-point): 45 s on 4 vCPUs (Intel Xeon).", "HSE06 single point with band energies (25 atoms, 24 k-points, bands at 2 k-points): 69 s on 16 vCPUs (Intel Xeon).", "HSE06 single point, 3 runs (50 atoms, 6 k-points, cell with vacuum): 2.3 to 3.1 min each on 16 vCPUs (Intel Xeon), summing to 8.2 min.", "Together these used 15 vCPU-hours.", "These runs were for 3 cuts of its faces together."]}}